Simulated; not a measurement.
{"formula": "Mo2AsS2", "space_group": "P2_1/m", "property": "Bader charges", "method": {"name": "r²SCAN, with Bader's analysis of the density", "program": "our DFT code", "known_error": "In our tests on over 100 crystals, our DFT code's and VASP's mean charges of an element differed by 0.01 e in the median, and by about 0.3 e at most, in perchlorates, where our DFT code's match a calculation with all the electrons."}, "notes": ["Sites are numbered by element in the order of the structure's list, and are given only where an element's atoms differ by 0.05 e or more.", "A Bader charge is not an oxidation state: in a salt it's usually smaller, and in an alloy it also counts how the atoms share the space.", "Our own script averages the atoms' charges, and gives any maximum of the density on a bond between two like atoms of a non-metal or metalloid to those atoms.", "Electrons between the atoms, as in an electride, count as an atom's unless the density has a maximum there."], "values": {"mean_charges_e": {"Mo": 1.06, "As": -0.65, "S": -0.74}, "charges_of_unlike_sites_e": {"Mo1": 1.1, "Mo2": 1.03, "S1": -0.8, "S2": -0.68}, "mean_basin_volumes_Å3": {"Mo": 13.4, "As": 20.8, "S": 19.4}}, "structure": {"cell": {"a": 6.323, "b": 3.201, "c": 8.761, "beta": 103.33}, "sites": [["Mo", "2e", 0.1084, 0.25, 0.1228], ["Mo", "2e", 0.3237, 0.25, 0.5139], ["As", "2e", 0.9857, 0.25, 0.6539], ["S", "2e", 0.4974, 0.25, 0.3021], ["S", "2e", 0.7337, 0.25, 0.0168]], "relaxed_in": "r²SCAN", "starting_structure": "a calculated one from the Alexandria database"}, "ground_state": {"method": "r²SCAN", "program": "our DFT code", "energy_above_hull_meV_per_atom": 42, "magnetic_order": "none"}, "run_times": {"this_property": ["Our DFT code, r²SCAN single point with Bader charges (10 atoms, 480 k-points): 14 s on 16 vCPUs (AMD EPYC)."]}}